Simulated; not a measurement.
{"formula": "LaAl", "space_group": "Cmcm", "property": "relaxed structure and ground state", "method": {"name": "r²SCAN+D4", "program": "dft", "in_general": "The crystal is relaxed with density functional theory in a plane-wave PAW code, using r²SCAN+D4, with spin. That is r²SCAN, a meta-GGA functional, with the D4 correction for dispersion forces. DFT starts from a learned potential's guess (PET-MAD or PET-OMat) where that lies near the starting structure, and from the starting structure too where the guess goes far. A few collinear magnetic orders are tried wherever a moment survives, and the relaxation keeps the starting symmetry unless such an order lowers it. All this is at 0 K, for perfectly ordered crystals, without zero-point energy, spin–orbit coupling or a Hubbard U. D4 adds an attraction between pairs of atoms, whose strength goes by their elements, their numbers of neighbours and their estimated charges, and a term for triples. For many elements the pairs' strength can change abruptly with the number of neighbours, which put steps of up to 40 meV per atom in the energies of their measured crystals as we scaled the cells. Such steps turned up with Be, Na, Mg, K, Ca, Cr, Mn, Fe, Co, Ni, Rb, Sr, Tc, Ru, Pd, In, Sn, Cs, Ba, Eu, Re, Os, Tl and Pb, though seldom with some of them. Smaller ones, of up to about 7 meV per atom, also turned up with some of the other elements, most often Mo and W."}, "structure": {"cell": {"a": 9.444, "b": 7.769, "c": 5.731}, "sites": [["La", "8g", 0.177, 0.3371, 0.25], ["Al", "4a", 0, 0, 0], ["Al", "4c", 0, 0.6984, 0.25]], "relaxed_in": "r²SCAN+D4", "starting_structure": "a calculated one from the Materials Project", "before_relaxation": {"space_group": "Cmcm", "cell": {"a": 9.471, "b": 7.795, "c": 5.742}, "sites": [["La", "8g", 0.1774, 0.3357, 0.25], ["Al", "4a", 0, 0, 0], ["Al", "4c", 0, 0.6983, 0.25]]}}, "values": {"volume_Å3_per_atom": 26.29, "density_g_per_cm3": 5.24, "formation_energy_eV_per_atom": -0.462, "band_gap_eV": 0.0, "magnetic_order": "none"}, "notes_on_the_results": {"notes": ["Relaxed LaAl: space group Cmcm, 8 atoms in the primitive cell, 26.29 Å³ per atom, 5.24 g/cm³", "Neighbours: La has 8 Al at 3.24 to 3.60 Å and 5 La (1 at 3.34, 2 at 3.46 and 2 at 3.82 Å). Al1 has 4 Al (2 at 2.75 and 2 at 2.87 Å) and 8 La (4 at 3.42 and 4 at 3.60 Å) [icosahedron]. Al2 has 2 Al at 2.75 Å (63° apart) and 8 La (2 at 3.24, 2 at 3.27 and 4 at 3.33 Å).", "Formation energy: −0.462 eV per atom, from double hcp La (space group P6_3/mmc) and fcc Al (space group Fm-3m).", "Magnetism: no moments. No lower state came from starting with parallel spins.", "Band gap (r²SCAN+D4): none, so it is a metal. The density of states at the Fermi level, averaged over about 0.1 eV, is 0.35 per eV per atom."]}, "run_times": {"this_calculation": ["r²SCAN+D4 single point, 5 runs (8 atoms): from 11 s (48 k-points, spin-polarised) to 25 s (420 k-points) on 4 vCPUs (Intel Xeon), summing to 85 s.", "r²SCAN+D4 relaxation (8 atoms, 180 k-points, 5 steps): 14 s on 16 vCPUs (Intel Xeon).", "r²SCAN+D4 single point with band energies (8 atoms, 200 k-points, bands at 197 k-points): 12 s on 16 vCPUs (Intel Xeon).", "Together these used 13 vCPU-minutes."]}}